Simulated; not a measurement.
{"formula": "K2SeBr2F4", "space_group": "I4/mmm", "property": "band gap", "method": {"name": "HSE06, without phonons or spin–orbit coupling, but for the values that name the coupling", "program": "dft", "known_error": "In our tests on 150 semiconductors to which it gave 1 to 4 eV, HSE06 missed the measured gap by 0.3 eV on average, and was up to about 1 eV too narrow in ionic ones."}, "notes": ["HSE06's band edges were sought on its k-mesh, at points where the ground state's bands lie at or near their edges, and where its own levels pointed to a narrower gap. So a place that symmetry doesn't fix is usually taken from those bands, and is only rough.", "Coordinates of k are in the reciprocal axes of the conventional cell."], "values": {"band_gap_eV": 2.61, "gap_type": "indirect", "valence_top_at": "near k = (0, 0, 0.57)", "conduction_bottom_at": "zone-boundary point k = (0.5, 0, 0.5)", "least_direct_gap_eV": 2.64, "least_direct_gap_at": "zone-boundary point k = (0.5, 0, 0.5)", "band_gap_with_spin_orbit_eV": 2.59}, "structure": {"cell": {"a": 6.703, "c": 8.699}, "sites": [["K", "4d", 0, 0.5, 0.25], ["Se", "2a", 0, 0, 0], ["Br", "4e", 0, 0, 0.2988], ["F", "8h", 0.2036, 0.2036, 0]], "relaxed_in": "r²SCAN", "starting_structure": "a calculated one from the Alexandria database"}, "ground_state": {"method": "r²SCAN", "program": "dft", "energy_above_hull_meV_per_atom": 86, "band_gap_eV": 2.1, "magnetic_order": "none"}, "notes_on_the_results": {"notes": ["The gap with spin–orbit coupling is HSE06's, less the 0.02 eV that the coupling takes from the gap in r²SCAN on this structure."]}, "run_times": {"this_property": ["HSE06 single point with band energies (9 atoms, 75 k-points, bands at 5 k-points): 19 s on 16 vCPUs (Intel Xeon).", "r²SCAN+SOC single point with band energies (9 atoms, 75 k-points, with a search for the band edges over many further k-points): 14 min on 16 vCPUs (Intel Xeon).", "Together these used 3.8 vCPU-hours.", "Of these, the runs added for a study of the band edges with spin–orbit coupling (methods run: r²SCAN+SOC) used 3.8 vCPU-hours.", "A calculation may also rest on runs that weren't added for it."]}}